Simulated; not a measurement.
{"formula": "Ba2CaPdO6", "space_group": "Fm-3m", "property": "band gap", "method": {"name": "HSE06, without phonons or spin–orbit coupling", "program": "dft", "known_error": "In our one test on a magnet of a 4d or 5d metal HSE06's gap was about 2 eV wider than the measured one, and in 44 magnetic insulators of 3d metals it missed by 0.7 eV on average."}, "notes": ["The least direct gap is taken within one spin.", "HSE06's band edges were sought on its k-mesh, at points where the ground state's bands lie at or near their edges, and where its own levels pointed to a narrower gap. So a place that symmetry doesn't fix is usually taken from those bands, and is only rough.", "Coordinates of k are in the reciprocal axes of the conventional cell.", "The remaining notes are on the crystal's structure and ground state.", "Without a U, r²SCAN can turn an insulating oxide or halide with moments into a metal.", "r²SCAN can give a metal moments that are too large, or that the real one lacks, and can choose the wrong order."], "caution": "Some of these results are doubtful; see the notes after them.", "structure": {"cell": {"a": 8.362}, "sites": [["Ba", "8c", 0.25, 0.25, 0.25], ["Ca", "4a", 0, 0, 0], ["Pd", "4b", 0.5, 0.5, 0.5], ["O", "24e", 0.2674, 0, 0]], "relaxed_in": "r²SCAN", "starting_structure": "a calculated one from the Open Quantum Materials Database"}, "values": {"band_gap_eV": 0.19, "gap_type": "indirect", "valence_top_at": "Γ", "conduction_bottom_at": "near k = (1, 0.38, 0)", "least_direct_gap_eV": 0.27, "least_direct_gap_at": "near k = (1, 0.38, 0)", "sizes_of_the_largest_moments_within_atomic_spheres_μB": {"Pd": 0.46, "O": 0.29}}, "ground_state": {"method": "r²SCAN", "program": "dft", "energy_above_hull_meV_per_atom": 91, "band_gap_eV": 0.0, "magnetic_order": "ferromagnetic"}, "notes_on_the_results": {"notes": ["Both edges belong to the minority spin.", "HSE06 can hold up moments and open a false gap in a compound of a 4d or 5d metal that is really a metal, as many ruthenates and molybdates are.", "The remaining notes are on the crystal's structure and ground state.", "The crystal's relaxation began in space group P2_1/c with 20 atoms in the primitive cell, and ended within 0.03 Å of the higher symmetry of space group Fm-3m."]}, "run_times": {"this_property": ["HSE06 single point with band energies, 5 runs (10 atoms, 5×5×5 k-mesh, spin-polarised): from 52 s (bands at 15 k-points) to 2.8 min (bands at 13 k-points) on 16 vCPUs, summing to 8.4 min.", "PBEsol+U single point, 6 runs (10 atoms, 16 k-points, spin-polarised): 5 to 7 s each on 4 vCPUs (Intel Xeon), summing to 32 s.", "PBEsol+U search for the lowest filling of the orbitals (10 atoms, 16 k-points, spin-polarised, light settings): 17 s on 4 vCPUs (Intel Xeon).", "Together these used 2.3 vCPU-hours."]}}